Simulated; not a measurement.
{"formula": "MoMn5Co6", "space_group": "Immm", "property": "electric field gradients and quadrupole couplings", "method": {"name": "r²SCAN", "program": "dft", "known_error": "In our tests on 74 crystals, none a known magnet or with a U, 83 quadrupole couplings lay typically 10% from the measured ones, but small ones can be far off, and in four salts with nearly degenerate d orbitals Fe's Mössbauer splittings were mostly 1.6 to 3 times too large."}, "notes": ["The gradients are for atoms at rest. Vzz is the tensor's principal value of largest size. A coupling is the size of eQVzz/h, for the isotope's tabulated quadrupole moment Q (Stone, IAEA, INDC(NDS)-0833, 2021). A site's number counts its element's sites in the structure's order.", "The gradients are those of the magnetic state, whose order, uneven filling of the orbitals or slight distortion can give a site a gradient or an asymmetry that the structure's symmetry forbids. Where it makes a site's atoms differ, the largest is given. An NQR line leaves out the hyperfine field of that order, which would split it.", "The remaining notes are on the crystal's structure and ground state.", "r²SCAN puts the magnetic metals Cr, Fe and Co too low in energy beside many of their compounds, so one that has been made can seem unstable, most of all where that element is among its competing phases.", "r²SCAN can give a metal moments that are too large, or that the real one lacks, and can choose the wrong order.", "r²SCAN's large moments on Mn made several metals' volumes over 5% too large in our tests."], "caution": "Some of these results are doubtful; see the notes after them.", "structure": {"cell": {"a": 4.075, "b": 5.784, "c": 12.215}, "sites": [["Mo", "2a", 0, 0, 0], ["Mn", "2d", 0.5, 0, 0.5], ["Mn", "4i", 0, 0, 0.3328], ["Mn", "4j", 0.5, 0, 0.1692], ["Co", "4h", 0, 0.2506, 0.5], ["Co", "8l", 0, 0.2491, 0.1656]], "relaxed_in": "r²SCAN", "starting_structure": "a calculated one from the Alexandria database"}, "values": {"sites": {"Mo": {"Vzz_1e21_V_per_m2": -0.66, "asymmetry": 0.86, "isotope": "95Mo", "quadrupole_coupling_size_MHz": 0.35, "highest_NQR_line_MHz": 0.095}, "Mn1": {"Vzz_1e21_V_per_m2": 0.68, "asymmetry": 0.69, "isotope": "55Mn", "quadrupole_coupling_size_MHz": 5.45, "highest_NQR_line_MHz": 1.52}, "Mn2": {"Vzz_1e21_V_per_m2": -0.17, "asymmetry": 0.4, "isotope": "55Mn", "quadrupole_coupling_size_MHz": 1.33, "highest_NQR_line_MHz": 0.387}, "Mn3": {"Vzz_1e21_V_per_m2": -0.48, "asymmetry": 0.02, "isotope": "55Mn", "quadrupole_coupling_size_MHz": 3.81, "highest_NQR_line_MHz": 1.14}, "Co1": {"Vzz_1e21_V_per_m2": 2.25, "asymmetry": 0.95, "Vzz_axis": "along a", "isotope": "59Co", "quadrupole_coupling_size_MHz": 22.8, "highest_NQR_line_MHz": 4.41}, "Co2": {"Vzz_1e21_V_per_m2": 1.92, "asymmetry": 0.02, "Vzz_axis": "along its bonds to Mn and Mo", "isotope": "59Co", "quadrupole_coupling_size_MHz": 19.5, "highest_NQR_line_MHz": 4.18}}}, "ground_state": {"method": "r²SCAN", "program": "dft", "energy_above_hull_meV_per_atom": 35, "magnetic_order": "ferromagnetic"}, "notes_on_the_results": {"notes": ["By Löwdin's projections, Co1's d orbitals hold 7.82 electrons, and dxy + dx²−y² − (dxz + dyz)/2 − dz² is +0.09, with z along the axis of Vzz; Co2's d orbitals hold 7.84 electrons, and dxy + dx²−y² − (dxz + dyz)/2 − dz² is +0.08, with z along the axis of Vzz. These counts move charge from anions to cations, so they compare only between sites with like neighbours, and to about 0.03 electron. A positive imbalance makes Vzz more positive, but uneven p orbitals, which aren't counted, often outweigh it.", "At Mo, Mn1, Mn2 and Mn3, a coarser mesh of k-points may change the gradient by up to a quarter, or by 0.04 × 10²¹ V/m² where it is small.", "Where the asymmetry is near 1, Vzz's sign and axis say little."]}, "run_times": {"this_property": ["r²SCAN single point with electric field gradients, 2 runs (12 atoms, spin-polarised): 38 s (576 k-points) and 81 s (1,296 k-points) on 16 vCPUs (AMD EPYC).", "r²SCAN single point (12 atoms, 576 k-points, spin-polarised): 43 s on 16 vCPUs (AMD EPYC).", "Together these used 43 vCPU-minutes."]}}